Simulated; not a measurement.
{"molecule": "SbCl2(NEtMe)", "what": "The cross section and rate for the ionisation of dichloro(ethylmethylamido)antimony by electrons, with its polarisability, in the gas", "formula": "C3H8Cl2NSb", "ligands": {"NEtMe": "ethylmethylamido"}, "about": "Each species is calculated as one molecule in vacuum, in its lowest form found. Molecules are chosen to fill series, and some have never been made.", "series": ["The ions of MCl2(NEtMe), in the gas", "The ions of Sb(NEtMe)X2, in the gas", "The ions of SbCl2X, in the gas"], "method": {"structure": "The lowest form found of the neutral, a singlet, from starts that the learned potential OrbMol-v2 proposed. It was relaxed in ωB97X-D3(BJ), in PySCF.", "cross_section": "The binary-encounter-Bethe (BEB) model of Kim and Rudd (Phys. Rev. A 50, 3954), a formula with no fitted constant, on the binding and kinetic energies of Hartree–Fock orbitals from PySCF 2.15.1. Those are in def2-TZVP. The level with the largest share (93%) of the orbital that ωB97X-D3(BJ)'s ion lacks is moved to ωB97M-V's vertical ionisation energy, as is any that lies above that, and the others keep Hartree–Fock's energies, which are often too deep. The rates depend strongly on those levels, so they're rougher than the peak. It's the total over all the ions that a collision gives, but leaves out excitation followed by autoionisation. Orbitals of like energies are listed together. Atoms beyond Ne have that basis uncontracted, and SBKJC core potentials, after Huo and Kim (Chem. Phys. Lett. 319, 576). Ionisation from those cores is left out.", "on_G₀W₀'s_levels": "The same sum, on ωB97X-D3(BJ)'s orbitals in that basis, with their binding energies from PySCF's G₀W₀ (density-fitted, by analytic continuation), and with no level moved. Each estimates a band of the photoelectron spectrum, without spin–orbit coupling, though beyond about 20 eV a real band often breaks up into satellites. Levels that DFT puts deeper than 40 eV only keep DFT's energies, and are marked so. A level's make-up is Löwdin's, in the free atoms' orbitals.", "dipole_and_polarisability": "ωB97M-V without its VV10 term, in PySCF, with all electrons in x2c-TZVPPall and diffuse functions. The polarisability is the electronic part alone, from the dipole in small static fields."}, "checks_against_measurements": ["On 13 measured peak cross sections of main-group molecules (etchants, CO2 and halides of Si, Ga, Ge and Sn), BEB on Hartree–Fock's levels is off by a mean of 1.54 Å² (20.6%), and it misses the limits that were set beforehand (20% in values, 50% in their differences, and 85% of those with the right sign). Its mean signed error is -9.8%, and its largest is 3.71 Å². Its differences between related molecules are 38% off, and 10 of the 11 that are clearly not zero have the right sign. On those 13, BEB on G₀W₀'s levels is off by 22.7%, and misses the limits too. On 7 more (alcohols, oxides of nitrogen and C2H2), which are too few to judge, the two are off by 12.5% and 20.6%, or 16.1% and 19.5% with a rough value for SiMe4.", "The rates, and the cross sections away from the peak, aren't checked.", "On 240 measured photoelectron bands up to 20 eV, of 50 small closed-shell molecules with no metal (matched in order), G₀W₀ is off by a mean of 0.24 eV (1.6%) and at most 1.0 eV, which passes the limit of 3% that was set beforehand. On 58 measured first bands of closed shells, many with heavy atoms, G₀W₀ is off by a mean of 0.15 eV (1.3%) and at most 0.5 eV, which passes the limit of 3% that was set beforehand. Radicals' aren't checked.", "On 16 measured polarisabilities (of hydrides, halides, three metallocenes and OsO4), ωB97M-V is off by a mean of 0.31 Å³ (3.6%), which passes the limit of 6% that was set beforehand, as do its trends. It had no case like this one, so this counts as unchecked."], "vertical_ionisation_energy_eV": {"ωB97M-V": 8.67, "PBE0-D3(BJ)": 8.51, "r²SCAN-D4": 8.41, "B2GP-PLYP-D3(BJ)": 8.68, "CCSD(T)": 8.77}, "Hartree–Fock_orbitals_[binding_eV,kinetic_eV,electrons]": [[10.1, 39.6, 2, "moved to the ionisation energy"], [10.5, 23.0, 2], [12.0, 24.3, 2], [12.4, 25.4, 4], [13.1, 22.7, 2], [13.5, 26.1, 2], [13.8, 30.4, 2], [14.1, 21.8, 2], [14.4, 30.4, 2], [15.2, 27.9, 2], [15.6, 29.3, 2], [16.5, 30.8, 2], [17.3, 23.5, 2], [17.6, 27.5, 2], [19.7, 23.8, 2], [22.5, 32.9, 2], [25.1, 36.2, 2], [27.7, 37.2, 2], [28.9, 14.6, 2], [29.7, 14.0, 2], [33.1, 44.6, 2], [306.2, 436.0, 6], [423.6, 601.9, 2]], "BEB_cross_section_Å²": {"10 eV": 0.217, "12 eV": 0.763, "15 eV": 2.77, "20 eV": 7.37, "30 eV": 13.9, "50 eV": 19.2, "70 eV": 20.2, "100 eV": 19.5, "200 eV": 15.2, "500 eV": 8.76, "1000 eV": 5.27}, "its_peak": {"eV": 71, "Å²": 20.2}, "BEB_rate_coefficient_for_Maxwellian_electrons_m³_per_s": {"kT = 2 eV": {"value": 5e-16, "with_the_methods'_highest_and_lowest_ionisation_energies": [4.9e-16, 5.5e-16]}, "kT = 3 eV": {"value": 4e-15, "with_the_methods'_highest_and_lowest_ionisation_energies": [4e-15, 4.2e-15]}, "kT = 5 eV": {"value": 2.6e-14, "with_the_methods'_highest_and_lowest_ionisation_energies": [2.6e-14, 2.7e-14]}, "kT = 10 eV": {"value": 1.4e-13, "with_the_methods'_highest_and_lowest_ionisation_energies": [1.4e-13, 1.4e-13]}}, "on_G₀W₀'s_levels": {"G₀W₀_levels_[binding_eV,kinetic_eV,electrons,make-up]": [[9.0, 42.3, 2, "65% N 2p"], [10.2, 23.4, 2, "41% Cl 3p, 26% Sb 5p"], [11.2, 24.5, 2, "99% Cl 3p"], [11.6, 25.5, 4, "86% Cl 3p"], [12.3, 23.1, 2, "61% Cl 3p"], [12.7, 27.2, 2, "34% C 2p, 32% H 1s"], [13.0, 30.1, 2, "32% C 2p, 24% Cl 3p"], [13.3, 21.4, 2, "72% Cl 3p"], [13.5, 30.9, 2, "59% C 2p, 28% H 1s"], [14.2, 28.6, 2, "59% C 2p, 33% H 1s"], [14.5, 29.8, 2, "48% C 2p, 23% H 1s"], [15.2, 30.9, 2, "53% C 2p, 20% N 2p"], [16.1, 26.4, 4, "46% C 2p"], [18.0, 26.3, 2, "23% Sb 5s, 22% C 2p"], [20.1, 31.1, 2, "22% H 1s, 22% C 2s"], [22.2, 36.7, 2, "37% C 2s, 29% H 1s"], [24.3, 14.7, 2, "91% Cl 3s"], [24.3, 38.2, 2, "52% C 2s, 26% H 1s"], [25.1, 14.3, 2, "77% Cl 3s"], [28.0, 44.7, 2, "43% N 2s, 25% C 2s"], [280.2, 435.5, 6, "99% C 1s", "DFT's"], [392.5, 601.4, 2, "100% N 1s", "DFT's"]], "BEB_cross_section_Å²": {"10 eV": 0.14, "12 eV": 0.899, "15 eV": 3.6, "20 eV": 8.91, "30 eV": 16.2, "50 eV": 21.7, "70 eV": 22.6, "100 eV": 21.6, "200 eV": 16.7, "500 eV": 9.54, "1000 eV": 5.72}, "its_peak": {"eV": 68, "Å²": 22.6}, "BEB_rate_coefficient_for_Maxwellian_electrons_m³_per_s": {"kT = 2 eV": 5.9e-16, "kT = 3 eV": 4.8e-15, "kT = 5 eV": 3.2e-14, "kT = 10 eV": 1.6e-13}, "agreement": "Its first level, at 9.01 eV, is 4% above ωB97M-V's vertical ionisation energy. Its peak is 12% above that on Hartree–Fock's levels, and its rate at kT = 3 eV is 21% above theirs."}, "in_ωB97M-V": {"dipole_moment_D": 3.4, "mean_polarisability_Å³": 17.1}, "atoms_in_ωB97X-D3(BJ)_Å": "Sb 0.000 0.000 0.000; Cl 0.348 -1.708 -1.552; Cl -0.972 1.472 -1.562; C -2.885 1.029 2.079; C -2.005 -0.221 2.109; N -1.642 -0.754 0.797; C -2.744 -1.235 -0.019; H -3.856 0.829 1.600; H -3.084 1.386 3.102; H -2.396 1.841 1.517; H -1.072 0.000 2.659; H -2.508 -1.023 2.680; H -3.346 -1.955 0.562; H -3.409 -0.425 -0.369; H -2.352 -1.758 -0.902", "run_times": ["ωB97X-D3(BJ) relaxations of a neutral species, with its vibrations, and its single points in four functionals and with spin–orbit coupling, and its ions at that structure, its Hartree–Fock orbitals and its dipole in small fields, in PySCF (15 atoms): 750 s on 8 vCPUs (Intel Xeon).", "ωB97X-D3(BJ) single points of a neutral and its cation, with the neutral's Hartree–Fock orbitals and G0W0 levels, in PySCF (15 atoms): 226 s on 8 vCPUs (AMD EPYC)."]}